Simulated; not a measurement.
{"formula": "Sc4HfAl2", "space_group": "R-3m", "property": "orbital make-up of the electronic states", "method": {"name": "r²SCAN, with Löwdin's projections of the states", "program": "our DFT code", "known_error": "In our tests on 61 crystals, our DFT code and VASP agreed within 0.05 eV on a centre and 1 point on a share nine times in ten, but another choice of orbitals often changes a share by 10 to 60% of itself, and typically moves a centre by 0.1 eV, or by 0.3 for an early metal's d and 0.7 for a metal's p."}, "notes": ["Our DFT code projects the states on free atoms' orbitals, made orthogonal by Löwdin's method, and our own script averages over energy, so counts and shares are approximate.", "A shell's centre is the mean energy of the middle 80% of its filled states, over all its element's atoms, and its marks are the means around their 10% and 90% points. Its count includes its share of the bonds, so a formally empty shell has one too.", "Energies are from the Fermi level, and states are counted down to −17 eV. A shell may have gaps between its marks, so its centre is a mean and needn't be a level. Weight in a distant band can pull a mark far out, and the centre too.", "Densities of states are of both spins, and are converged to about 5%, except beside narrow peaks and in dips. Those at the Fermi level are averaged over about 0.1 eV, so beside a steep edge they take in its tail.", "The rest of the states lies in shells that aren't named, such as most elements' outer s, or in no orbital, as between the atoms. Most metals' empty p shells aren't projected on, so their neighbours' counts and shares take in part of that weight.", "The d shell of Sc is wide enough to take in part of the neighbours' states, so its weight in the filled states and at the Fermi level can be too high.", "These states are calculated without spin–orbit coupling, which would split Hf 5d."], "caution": "The crystal's structure or ground state is in some doubt; see the notes after the results.", "values": {"filled_shells": {"Sc 3d": {"electrons_per_atom": 1.9, "centre_eV": -1.21, "lower_mark_eV": -3.5, "upper_mark_eV": -0.2}, "Hf 5d": {"electrons_per_atom": 3.1, "centre_eV": -1.45, "lower_mark_eV": -4.1, "upper_mark_eV": -0.3}, "Al 3p": {"electrons_per_atom": 2.7, "centre_eV": -2.06, "lower_mark_eV": -4.0, "upper_mark_eV": -0.8}}, "states_at_the_fermi_level_per_eV_per_atom": 0.87, "mean_states_per_eV_per_atom_in_ranges_from_the_fermi_level": {"−1.5 to 0 eV": 0.92, "−0.3 to 0 eV": 0.73, "0 to 0.3 eV": 0.99, "0 to 1.5 eV": 0.95}, "shares_at_the_fermi_level_percent": {"Sc 3d": 70, "Hf 5d": 16, "Al 3p": 7, "the rest": 8}, "states_at_the_fermi_level_per_eV_per_atom_of_its_element": {"Sc 3d": 1.07, "Hf 5d": 0.95, "Al 3p": 0.21}}, "structure": {"cell": {"a": 4.853, "c": 22.09}, "sites": [["Sc", "6c", 0, 0, 0.1349], ["Sc", "6c", 0, 0, 0.407], ["Hf", "3a", 0, 0, 0], ["Al", "6c", 0, 0, 0.2713]], "relaxed_in": "r²SCAN", "starting_structure": "a calculated one from the Alexandria database"}, "ground_state": {"method": "r²SCAN", "program": "our DFT code", "energy_above_hull_meV_per_atom": 88, "magnetic_order": "antiferromagnetic"}, "notes_on_the_results": {"notes": ["Within 1.5 eV of the Fermi level the density of states, per eV and atom and averaged over about 0.1 eV, is highest (1.38) at −1.00 eV. It stays above half of that from −1.43 to +0.93 eV. Within 1.5 eV of the Fermi level it is lowest (0.49) at the lower end of that range.", "The remaining notes are on the crystal's structure and ground state.", "Only some starts reach its moments, and DFT often gives such a metal moments that the real one lacks, so this one's may not be real."]}, "run_times": {"this_property": ["Our DFT code, r²SCAN single point with density of states (14 atoms, 9×9×9 k-mesh, 16×16×16 k-mesh for the density of states, spin-polarised): 1.9 min on 16 vCPUs (Intel Xeon)."]}}